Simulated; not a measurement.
{"formula": "Zn2PaNpO8", "space_group": "C2/m", "property": "refractive index and optical absorption", "method": {"name": "r²SCAN by independent particles, moved to HSE06's gap, without excitons, local fields, phonons or spin–orbit coupling", "program": "dft", "known_error": "In our tests on 54 crystals with direct gaps over 1.2 eV, it missed the refractive index measured below the gap by 3% on average, while Abbe numbers were about a quarter too high, and absorption near the edge was often only half the measured."}, "notes": ["The onsets share the error of HSE06's gap. In our three tests on gaps that end in an empty f level, HSE06 without spin–orbit coupling lay 0 to 1.1 eV above the measured optical gap.", "Coordinates of k are in the reciprocal axes of the conventional cell.", "The remaining notes are on the crystal's structure and ground state.", "Few compounds of Pa have been made, so a missing competing phase is likelier than usual.", "Where empty 5f levels set the gap, that in r²SCAN can be far narrower than a hybrid functional's, and we haven't tested it against measurement.", "With spin–orbit coupling a gap in r²SCAN is usually too narrow, so it needn't be nearer the real one than the gap without."], "caution": "Some of these results are doubtful; see the notes after them.", "structure": {"cell": {"a": 6.779, "b": 6.386, "c": 7.15, "beta": 92.11}, "sites": [["Zn", "4i", 0.4833, 0, 0.7799], ["Pa", "2a", 0, 0, 0], ["Np", "2c", 0, 0, 0.5], ["O", "4i", 0.2712, 0, 0.5155], ["O", "4i", 0.3016, 0, 0.0025], ["O", "8j", 0.0024, 0.2007, 0.263]], "relaxed_in": "r²SCAN", "starting_structure": "a calculated one from the Alexandria database"}, "values": {"refractive_index_at_long_wavelengths": 2.22, "electronic_permittivity": 4.93, "refractive_index_at_589_nm": 2.33, "refractive_index_at_589_nm_by_polarisation": {"along b": 2.18, "along a": 2.31, "perpendicular to the ab plane": 2.5}, "birefringence_at_long_wavelengths": 0.254, "birefringence_at_589_nm": 0.313, "abbe_number": null, "onset_of_direct_absorption_at_1_per_μm_eV": 2.61, "onset_above_band_gap_eV": 0.14, "onset_of_direct_absorption_at_10_per_μm_eV": 3.63, "direct_absorption_at_589_nm_per_μm": 0, "efficiency_of_an_ideal_solar_cell_0.5_μm_thick_by_direct_absorption_percent": 8.6}, "ground_state": {"method": "r²SCAN", "program": "dft", "energy_above_hull_meV_per_atom": 62, "magnetic_order": "none"}, "notes_on_the_results": {"notes": ["Every transition is moved up by 1.52 eV, which makes the least direct gap 2.48 eV, as in HSE06. That is also its band gap, to within 0.02 eV.", "The transition across r²SCAN's least direct gap, at the zone-boundary point k = (1, 0, 0), is forbidden or nearly so: its Kane energy 2|p|²/m is under 0.01 eV. No transition at that point up to 3.0 eV higher has a mean Kane energy of 1 eV.", "Some polarisation reaches 1 per μm at 2.53 eV, and at 3.18 eV all of them do, a spread of 0.65 eV. The first polarisation lies at 9° from c and the last at 18° from a, 84° apart. In between, the strongest absorption falls back to 1.1 per μm, at 2.90 eV.", "Up to 9 eV, the mean ε₂, smoothed by 0.1 eV, has peaks of 4.5 at 3.8 eV, 3.7 at 6.3 eV, 3.9 at 7.4 eV and 5.4 at 8.5 eV.", "The mean index rises by 0.1332 from 656 to 486 nm, for an Abbe number of 10.0, which doesn't count, since the crystal absorbs at or near those wavelengths.", "Sunlight (AM1.5G) offers 6.6 mA/cm² above the band gap of 2.47 eV, of which a film 500 nm thick on a mirror, with no reflection at its front, absorbs 4.3. With only the radiative loss of a perfect absorber with that gap, a film's efficiency would be 8.6%. That is as uncertain as the absorption near the edge.", "The shift exceeds the gap that it corrects, so the strength of the absorption near the edge is uncertain. With an empty 5f shell, the real absorption can begin far under HSE06's gap. UO₃'s begins about 1 eV under it (Wei et al., Chem. Sci. 16, 6744, 2025), and uranyl salts absorb from 2.5 eV (Skrodzki et al., Sci. Rep. 8, 11629, 2018), though our HSE06 gives UO₂F₂ a gap of 5.0 eV. If p, d or f levels of Pa and Np form a band edge, spin–orbit coupling mixes them, which can brighten a weak or forbidden transition, though not one that parity forbids, and can shrink the spread between polarisations. r²SCAN misplaces the f levels of Pa and Np, so the transitions from or to them are unreliable.", "Spin–orbit coupling, which is left out, narrows the least direct gap by 0.29 eV, and may move the onsets by as much."]}, "run_times": {"this_property": ["HSE06 single point with band energies (12 atoms, 108 k-points, bands at 4 k-points): 93 s on 16 vCPUs (Intel Xeon).", "r²SCAN single point with independent-particle optics, 2 runs (12 atoms, 216 k-points): 85 s (1 k-point for the optics, 40 empty bands) and 29 min (59 empty bands, k·p interpolation between the k-points) on 4 vCPUs (Intel Xeon).", "Together these used 2.4 vCPU-hours."]}}